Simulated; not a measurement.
{"formula": "RbKSiSeS2", "space_group": "C2/m", "property": "effective masses", "method": {"name": "r²SCAN+rVV10 without spin–orbit coupling or phonons, as the bare bands' conductivity masses, averaged over each edge's carriers at 300 K", "program": "The DFT code and BoltzTraP2 26.3.1", "known_error": "In our tests against HSE06 with spin–orbit coupling, r²SCAN's mean masses were 8% off for the electrons of 12 semiconductors and 13% off for the holes of nine, which were mostly too light."}, "notes": ["A carrier's mass is the harmonic mean over directions.", "The distance to the next band is the least at one k-point, among the states within 0.1 eV of the edge.", "Coordinates of k are in the reciprocal axes of the conventional cell.", "The remaining notes are on the crystal's structure and ground state.", "The gap in r²SCAN+rVV10 is typically 20 to 30% too narrow, by our tests."], "values": {"electron_mass_mₑ": 0.89, "electron_masses_by_direction_mₑ": {"at 21° from [101]": 0.64, "along b": 0.7, "along [10−1]": 2.6}, "electron_density_of_states_mass_mₑ": 1.0, "effective_density_of_conduction_states_at_300_K_per_cm3": 2.6e+19, "conduction_bottom_at": "zone-boundary point k = (1, 0, −0.5)", "distance_to_the_next_conduction_band_eV": 0.89, "hole_mass_mₑ": 1.9, "hole_masses_by_direction_mₑ": {"at 3° from the normal to the ab plane": 1.4, "along b": 1.5, "at 3° from a": 4.0}, "hole_density_of_states_mass_mₑ": 1.8, "effective_density_of_valence_states_at_300_K_per_cm3": 6e+19, "valence_top_at": "zone-boundary point k = (1, 0, 0)", "distance_to_the_next_valence_band_eV": 0.12}, "structure": {"cell": {"a": 13.199, "b": 6.767, "c": 9.619, "beta": 126.49}, "sites": [["Rb", "4i", 0.2076, 0, 0.8265], ["K", "4i", 0.4219, 0, 0.6346], ["Si", "4i", 0.1187, 0, 0.1804], ["Se", "4i", 0.113, 0, 0.4061], ["S", "4g", 0, 0.2396, 0], ["S", "4i", 0.2951, 0, 0.2317]], "relaxed_in": "r²SCAN+rVV10", "starting_structure": "a calculated one from the Open Quantum Materials Database"}, "ground_state": {"method": "r²SCAN+rVV10", "program": "dft", "energy_above_hull_meV_per_atom": 0, "magnetic_order": "none"}, "run_times": {"this_property": ["r²SCAN+rVV10 single point with band energies, 5 runs (12 atoms, 36 k-points): from 7 s (bands at 50 k-points) to 19 s (bands at 320 k-points) on 16 vCPUs (AMD EPYC), summing to 68 s.", "BoltzTraP2, band interpolation and Boltzmann transport (12 atoms, 5 bands, 544 irreducible k-points): 5 s on 4 vCPUs (Intel Xeon).", "Together these used 18 vCPU-minutes."]}}